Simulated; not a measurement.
{"material": "amorphous Co₈₁Ta₁₉", "nominal_atomic_percent": {"Co": 81.0, "Ta": 19.0}, "how_its_cells_were_made": "The learned potential PET-OMat-S 1.0 cooled 4 melts of about 100 atoms (starting temperature 1800 to 2100 K) at 14 to 49 K/ps, with its pressure corrected to DFT's, to 45% of their starting temperature, and then to 300 K in a few ps. VASP, in r²SCAN at one k-point, with collinear spin from a ferromagnetic start, then relaxed each glass's atoms and volume at 0 K. So fast a quench leaves more disorder than a real glass has, and the composition may really crystallise or unmix.", "cell": "Number 1 of 4. One cell's values scatter about the glass's.", "atoms_in_the_cell": {"Co": 81, "Ta": 19}, "structure": {"method": "A learned potential's quench, relaxed in r²SCAN by VASP.", "cubic_cell_side_angstrom": 10.676, "positions_angstrom": {"Co": [[5.29, 6.78, 9.73], [9.04, 1.22, 4.74], [2.72, 3.39, 8.62], [3.41, 7.21, 3.94], [5.52, 2.05, 1.48], [2.47, 4.73, 1.89], [0.19, 9.76, 4.96], [8.04, 6.09, 8.77], [1.95, 10.24, 6.79], [8.55, 2.22, 7.06], [6.56, 8.6, 8.73], [4.35, 8.92, 5.26], [9.28, 9.39, 9.14], [6.22, 9.46, 6.55], [5.73, 3.25, 3.75], [9.59, 10.38, 0.53], [5.66, 4.62, 5.71], [8.54, 9.84, 5.65], [4.83, 4.29, 1.67], [8.01, 5.86, 6.05], [6.97, 4.08, 7.57], [0.14, 5.21, 2.35], [4.82, 2.8, 9.68], [5.02, 0.69, 3.65], [3.96, 2.48, 5.06], [1.41, 8.43, 8.65], [0.73, 8.91, 0.18], [5.59, 0.35, 8.11], [5.11, 8.9, 0.15], [9.98, 7.35, 9.57], [6.67, 10.03, 4.29], [7.22, 10.48, 9.96], [8.81, 3.54, 9.39], [7.26, 3.92, 2.11], [0.78, 1.34, 4.07], [10.15, 5.31, 4.91], [1.33, 3.95, 10.37], [7.39, 8.0, 2.82], [10.29, 2.95, 5.71], [8.8, 5.78, 0.41], [4.8, 4.86, 8.21], [2.91, 2.06, 0.13], [2.06, 8.14, 6.11], [3.9, 6.55, 1.59], [4.15, 6.67, 6.25], [0.4, 9.48, 2.65], [2.6, 8.57, 1.73], [3.38, 0.95, 8.51], [1.01, 4.44, 6.96], [10.42, 9.15, 7.15], [1.95, 6.0, 5.55], [7.88, 3.75, 4.92], [0.16, 2.73, 8.33], [0.96, 2.94, 1.92], [5.06, 0.58, 10.37], [3.34, 4.3, 6.37], [3.65, 4.95, 10.39], [6.93, 2.07, 8.81], [9.19, 1.14, 9.11], [9.84, 1.4, 2.26], [6.11, 6.67, 7.44], [3.82, 4.89, 4.02], [6.56, 10.4, 1.66], [5.85, 5.78, 3.37], [7.36, 1.65, 3.19], [9.57, 3.32, 3.42], [4.78, 2.64, 7.34], [3.97, 0.02, 1.65], [7.92, 10.61, 7.67], [9.25, 7.8, 4.68], [2.95, 9.98, 10.25], [9.83, 7.69, 1.65], [10.38, 0.77, 6.72], [8.25, 8.03, 7.18], [10.62, 2.04, 10.66], [3.12, 7.6, 10.21], [4.17, 0.37, 6.19], [10.54, 5.17, 9.12], [9.3, 4.41, 7.24], [6.28, 6.37, 1.2], [9.49, 3.73, 1.07]], "Ta": [[3.31, 2.33, 2.71], [6.6, 4.42, 10.32], [3.98, 8.86, 8.0], [10.5, 6.7, 6.96], [6.48, 1.58, 5.8], [8.75, 9.95, 2.95], [2.6, 10.16, 4.02], [1.17, 6.41, 0.42], [2.55, 6.09, 8.24], [8.5, 5.87, 3.09], [5.04, 8.63, 2.71], [7.71, 8.2, 0.34], [0.92, 7.21, 3.64], [1.46, 0.43, 1.4], [6.46, 7.47, 5.05], [7.93, 1.79, 0.64], [0.97, 0.32, 9.04], [2.01, 2.03, 6.57], [1.46, 3.92, 4.26]]}}, "density": {"method": "The volume that VASP's r²SCAN gave after the learned potential's quench.", "known_error": "Against 31 measured amorphous metals it was 3% high on average, and its root-mean-square error in a change was 9%.", "g_per_cm3": 11.2}}